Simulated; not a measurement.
{"formula": "ScFe4Sn6", "space_group": "I-42m", "property": "relaxed structure and formation energy", "method": {"name": "r²SCAN", "program": "dft", "known_error": "On magnetic metals in our tests, it missed measured formation enthalpies by 0.08 eV per atom and volumes by 2% on average. Its competing phases and elements may have used any of our builds. Put on one zero, their energies agreed within 0.13 meV per atom in nine of ten, but about one magnetic run in fifty ended in another state."}, "notes": ["A learned potential took the relaxation's first steps, and DFT finished it. No distortion of lower symmetry was looked for, except any that an order of spins or orbitals brings, so the crystal may be unstable against one.", "The values with spin–orbit coupling rest on a further run, with no atom moved and the spins started along c. All the others leave it out.", "The hull is built from a list of measured and predicted phases of these elements, in the same method. Most of those were relaxed by a learned potential and then loosely by DFT, which in a few left the potential's cell as it was.", "In our tests the cohesive energies of 22 transition metals missed by 0.4 eV per atom on average, and a compound carries its elements' errors in proportion.", "The states at the Fermi level are averaged over about 0.1 eV.", "A label such as Sn1 counts that element's sites, in the structure's order.", "The formation energy is relative to hcp Sc (ferromagnetic in r²SCAN, unlike the real metal; the moments lower that metal by about 40 meV per Sc atom), ferromagnetic bcc Fe and grey Sn.", "Our list of phases has no other structure of this formula, so none was compared.", "r²SCAN puts the magnetic metals Cr, Fe and Co too low in energy beside many of their compounds, so one that has been made can seem unstable, most of all where that element is among its competing phases. In our tests, the formation energies of CoSb, Co₂P, Zr₂Co, HfCo₂, FeGe, FeSi and Cr₃Si lay about 0.1 to 0.2 eV per atom above measured ones, but those of Pt's alloys with Cr or Fe (CrPt₃, FePt, FePt₃ and Fe₃Pt) lay about as far below. r²SCAN puts grey tin, the reference for Sn, about 0.1 eV per atom too far below white tin, the metal (against the real difference in Mehl et al., arXiv:2010.07168). So a metal's formation energy can be about 0.1 eV too high for each Sn atom, as our fit to measured intermetallics also finds, with a wide scatter. That changes its energy above the hull only where elemental Sn is a competing phase.", "r²SCAN can give a metal moments that are too large, or that the real one lacks, and can choose the wrong order."], "values": {"formation_energy_eV_per_atom": 0.051, "energy_above_hull_meV_per_atom": 180, "cohesive_energy_eV_per_atom": 3.79, "band_gap_eV": 0.0, "states_at_fermi_level_per_eV_per_atom": 0.4, "unenhanced_sommerfeld_coefficient_mJ_per_K2_per_mol_of_atoms": 0.95, "density_g_per_cm3": 7.39, "volume_Å3_per_atom": 20.03, "magnetic_order": "ferromagnetic", "kind_of_order_is_decided_in_this_method": true, "net_moment_μB_per_formula_unit": 9.04, "formation_energy_with_spin_orbit_eV_per_atom": 0.053, "band_gap_with_spin_orbit_eV": 0.0, "states_at_fermi_level_with_spin_orbit_per_eV_per_atom": 0.43, "dimensions_of_bonding": 3, "is_polar": false, "nearest_neighbours_Å": {"Fe–Fe": 2.42, "Fe–Sn": 2.61, "Sc–Sn": 3.12}, "neighbours": {"Sc": "12 Sn (4 at 3.12, 4 at 3.40 and 4 at 3.78 Å) and 4 Fe at 3.34 Å", "Fe": "2 Fe at 2.42 Å, 6 Sn at 2.61 to 2.77 Å and 1 Sc at 3.34 Å [1 more Fe at 3.04 Å]", "Sn1": "4 Fe at 2.62 Å, 4 Sn at 3.30 Å and 2 Sc at 3.40 Å", "Sn2": "4 Fe (1 at 2.61, 1 at 2.70 and 2 at 2.77 Å), 2 Sc at 3.12 and 3.78 Å and 9 Sn at 3.30 to 3.63 Å"}, "lowest_mixture_of_other_formulas": [{"formula": "Fe", "share_of_atoms": 0.364}, {"formula": "Sn", "share_of_atoms": 0.364}, {"formula": "ScSn2", "space_group": "I4_1/amd", "share_of_atoms": 0.273, "formation_energy_eV_per_atom": -0.473, "structure_is_from": "the Materials Project"}], "energy_above_that_mixture_meV_per_atom": 180}, "structure": {"cell": {"a": 6.805, "c": 9.517}, "sites": [["Sc", "2a", 0, 0, 0], ["Fe", "8i", 0.1578, 0.1578, 0.4414], ["Sn", "4c", 0, 0.5, 0], ["Sn", "8i", 0.1763, 0.1763, 0.7248]], "relaxed_in": "r²SCAN", "before_relaxation": {"source": "a calculated one from the Alexandria database", "space_group": "I-42m", "cell": {"a": 6.633, "c": 9.569}, "sites": [["Sc", "2a", 0, 0, 0], ["Fe", "8i", 0.1624, 0.1624, 0.427], ["Sn", "4c", 0, 0.5, 0], ["Sn", "8i", 0.1774, 0.1774, 0.7155]]}}, "run_times": {"relaxation_and_ground_state": ["The learned potential PET-OMat, first guess at the structure, which DFT may not use (11 atoms): 8 s on 4 vCPUs (Intel Xeon).", "r²SCAN single point, 6 runs: from 7 s (11 atoms, 192 k-points, light settings) to 36 s (22 atoms, 32 k-points, spin-polarised) on 4 vCPUs (AMD EPYC), summing to 2.1 min.", "r²SCAN single point, 12 runs (spin-polarised): from 16 s (11 atoms, 192 k-points, light settings) to 63 s (44 atoms, 48 k-points, light settings) on 16 vCPUs (AMD EPYC), summing to 6.3 min.", "r²SCAN relaxation, 8 runs (spin-polarised): from 35 s (11 atoms, 200 k-points, 9 steps) to 5.3 min (22 atoms, 96 k-points, 7 steps) on 16 vCPUs, summing to 15 min.", "r²SCAN single point with band energies (11 atoms, 432 k-points, bands at 106 k-points, spin-polarised): 46 s on 16 vCPUs (AMD EPYC).", "r²SCAN single point with density of states (11 atoms, 5×5×5 k-mesh, 10×10×10 k-mesh for the density of states, spin-polarised): 20 s on 16 vCPUs (AMD EPYC).", "r²SCAN+SOC single point with density of states (11 atoms, 5×5×5 k-mesh, 10×10×10 k-mesh for the density of states): 56 s on 16 vCPUs (AMD EPYC).", "Together these used 6.4 vCPU-hours."]}}